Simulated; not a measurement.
{"formula": "Mg5MnPt6", "space_group": "Immm", "property": "magnetic ground state among collinear orders", "method": {"name": "r²SCAN", "program": "dft", "known_error": "On metals of V to Ni other than oxides and halides in our tests, it told rightly whether a magnet has a net moment or is an antiferromagnet in 82 of 96, made strong magnets' net moments 14% too large on average, and gave moments to 13 of 22 that have no magnetic order. Its competing phases and elements may have used any of our builds. Put on one zero, their energies agreed within 0.13 meV per atom in nine of ten, but about one magnetic run in fifty ended in another state."}, "notes": ["The moments are spins alone, and a site's is that within a sphere whose radius is about 0.4 of its atom's shortest bond.", "A label such as Pt1 counts that element's sites, in the structure's order.", "The values with spin–orbit coupling rest on a further run, with no atom moved and the spins started along c. All the others leave it out.", "Plain r²SCAN's moments in the antiferromagnetic metals that we tested were about right where the measured ones are large, but 1 to 2 μB too high where those are about 2 μB or less. Plain r²SCAN also gives moments, small or large, to many metals that have no magnetic order."], "caution": "Some of these results are doubtful; see the notes after them.", "values": {"magnetic_order": "antiferromagnetic", "kind_of_order_is_decided_in_this_method": true, "net_moment_μB_per_formula_unit": 0.0, "site_moments_μB": {"Mn": [4.13, -4.13], "Pt1": [0.08, -0.08], "Pt2": [0.05, -0.05]}, "with_spin_orbit": {"sizes_of_spin_moments_μB": {"Mn": 4.1}}, "without_it_on_the_same_k_points": {"sizes_of_spin_moments_μB": {"Mn": 4.12}}, "list_of_orders": [{"order": "the ground state's order (spins opposed in none of the Mn–Mn pairs at 4.18 Å, all at 7.02 Å and half at 7.49 Å)", "energy_meV_per_magnetic_atom": -14.9}, {"order": "spins opposed in none of the Mn–Mn pairs at 4.18 Å, none at 7.02 Å and all at 7.49 Å", "energy_meV_per_magnetic_atom": -3.2}, {"order": "parallel spins", "energy_meV_per_magnetic_atom": 0}, {"order": "spins opposed in all of the Mn–Mn pairs at 4.18 Å, all at 7.02 Å and half at 7.49 Å", "energy_meV_per_magnetic_atom": 8.5}]}, "structure": {"cell": {"a": 4.191, "b": 7.009, "c": 12.556}, "sites": [["Mg", "2a", 0, 0, 0], ["Mg", "4i", 0, 0, 0.3336], ["Mg", "4j", 0.5, 0, 0.1662], ["Mn", "2d", 0.5, 0, 0.5], ["Pt", "4h", 0, 0.2469, 0.5], ["Pt", "8l", 0, 0.2517, 0.1658]], "relaxed_in": "r²SCAN", "starting_structure": "a calculated one from the Alexandria database"}, "ground_state": {"method": "r²SCAN", "program": "dft", "energy_above_hull_meV_per_atom": 12}, "notes_on_the_results": {"notes": ["By their coarse meshes of k-points, the list's energies can be several meV off.", "Spins are parallel out to 4.19 Å, and opposed in all of the Mn–Mn pairs at 7.01 Å and in half at 7.49 Å. The spins form alternating (011) layers, 6.1 Å apart.", "This is the lowest state found from five collinear starts. The list's distances and energies, per Mn, are from rougher runs with fewer k-points, on the structure relaxed from parallel spins. With the two compared states relaxed and with the full k-points, this state lies 7.4 meV per Mn below parallel spins. The list leaves out further states, from +22 up."]}}